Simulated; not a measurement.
{"formula": "Ba3SrCa2Mo2O12", "space_group": "P-4m2", "property": "lattice thermal conductivity", "of": {"temperature_K": 300}, "method": {"name": "harmonic phonons by finite displacements in r²SCAN", "program": "Our DFT code for the forces and phonopy 4.13 for the interpolation, with our own scripts for the force constants and sums", "known_error": "In our tests of r²SCAN, 11 of 136 crystals with a measured structure had an imaginary mode, and in 7 crystals whose lowest mode was at 20i to 73i cm⁻¹, VASP's lay within 9 cm⁻¹ of it."}, "notes": ["The remaining notes are on the crystal's structure and ground state.", "The gap in r²SCAN is typically 20 to 30% too narrow, by our tests."], "caution": "Some of these results are doubtful; see the notes after them.", "values": {"conductivity_W_per_m_K": null}, "structure": {"cell": {"a": 5.909, "c": 8.354}, "sites": [["Ba", "1a", 0, 0, 0], ["Ba", "1b", 0.5, 0.5, 0], ["Ba", "1c", 0.5, 0.5, 0.5], ["Sr", "1d", 0, 0, 0.5], ["Ca", "2g", 0, 0.5, 0.2493], ["Mo", "2g", 0, 0.5, 0.7463], ["O", "2g", 0, 0.5, 0.5184], ["O", "2g", 0, 0.5, 0.9771], ["O", "8l", 0.2281, 0.2693, 0.7462]], "relaxed_in": "r²SCAN", "starting_structure": "a calculated one from the Materials Project"}, "ground_state": {"method": "r²SCAN", "program": "our DFT code", "energy_above_hull_meV_per_atom": 18, "magnetic_order": "none"}, "notes_on_the_results": {"notes": ["No conductivity was calculated, since the Boltzmann equation needs every phonon to be real.", "There are imaginary modes at 6 of the 6 wavevectors that were calculated. The lowest calculated mode is 120i cm⁻¹ at Γ. It has 99% of its kinetic energy on O. O moves furthest. So the crystal would distort at 0 K, unless zero-point motion prevents it. Heat can make such a structure stable, which harmonic phonons can't show."]}, "run_times": {"this_property": ["Our DFT code, r²SCAN single point (20 atoms, 128 k-points): 32 s on 4 vCPUs (AMD EPYC).", "Our DFT code, r²SCAN single point, 84 runs: from 15 s (20 atoms, 128 k-points) to 50 s (40 atoms, 64 k-points) on 16 vCPUs (AMD EPYC), summing to 47 min.", "Our DFT code, r²SCAN DFPT permittivity and Born charges with their ground state (20 atoms, 64 k-points, further k-points of its own for the field's response): 22 s on 16 vCPUs (AMD EPYC).", "phonopy, phonon spectrum and thermal properties from given force constants (20 atoms): 6 s on 4 vCPUs (Intel Xeon).", "phonopy, phonon density of states from given force constants (20 atoms): 2 s on 4 vCPUs (Intel Xeon).", "Together these used 13 vCPU-hours."]}}